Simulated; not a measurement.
{"formula": "La5V2O12", "space_group": "C2", "property": "piezoelectric response", "method": {"name": "PBEsol+U (U = 2.4 eV on V), from the Berry phases and stresses of strained cells, the Born charges and the vibrations at Γ, at 0 K, in its magnetic order", "program": "dft", "known_error": "In our tests of r²SCAN on three crystals like wurtzite, d₃₃ was 2 to 20% from the measured one, and a soft crystal's coefficients, or those whose electrons' and atoms' parts largely cancel, can be much further off; none of those tests was in PBEsol+U."}, "notes": ["The coefficients are the independent ones of one domain, in Voigt's notation, with x along a and y in the plane of a and b. e is for a held strain, and d for a free crystal.", "The remaining notes are on the crystal's structure and ground state.", "r²SCAN+U can choose the wrong magnetic order, or give one to a crystal that really has none.", "A U can give moments to a compound with one d electron that really has none, as it does the metal SrVO₃, and VO₂, whose ions really pair.", "With a U, an order of the d orbitals can distort a crystal far more than it really does."], "caution": "The crystal's structure or ground state is in some doubt; see the notes after the results.", "structure": {"cell": {"a": 12.693, "b": 6.089, "c": 7.764, "beta": 107.44}, "sites": [["La", "2a", 0, 0, 0], ["La", "4c", 0.1879, 0.4974, 0.8554], ["La", "4c", 0.1917, 0.4995, 0.3353], ["V", "2b", 0, 0.2006, 0.5], ["V", "2b", 0, 0.7274, 0.5], ["O", "4c", 0.0013, 0.5022, 0.3333], ["O", "4c", 0.0015, 0.0182, 0.672], ["O", "4c", 0.1501, 0.2599, 0.5726], ["O", "4c", 0.1507, 0.7478, 0.573], ["O", "4c", 0.1552, 0.7502, 0.0808], ["O", "4c", 0.1557, 0.2483, 0.0816]], "relaxed_in": "r²SCAN+U (U = 1 eV on V)", "starting_structure": "a calculated one from the Alexandria database"}, "values": {"largest_longitudinal_e_C_per_m2": 1.19, "largest_longitudinal_d_pC_per_N": 7.5, "largest_shear_d_pC_per_N": 18.4, "size_of_hydrostatic_d_pC_per_N": 5.4, "largest_longitudinal_g_mV_m_per_N": 41.1, "largest_thickness_coupling_k2_percent": 4.2, "largest_shear_thickness_coupling_k2_percent": null, "largest_clamped_film_e31f_C_per_m2": 1.16, "largest_harvesting_figure_GPa": 6.3, "e_C_per_m2": {"e14": -0.18, "e16": 0.13, "e21": -0.24, "e22": -1.19, "e23": -0.35, "e25": 0.05, "e34": 0.65, "e36": -0.14}, "d_pC_per_N": {"d14": -5.0, "d16": 2.9, "d21": 1.8, "d22": -7.5, "d23": 0.2, "d25": 1.1, "d34": 16.9, "d36": -4.7}, "elastic_constants_GPa": {"C11": 250, "C12": 98.5, "C13": 111, "C22": 186, "C23": 81.3, "C33": 205, "C44": 40.4, "C55": 58.8, "C66": 56.9, "C15": 12.6, "C25": 5.3, "C35": 6.1, "C46": 7.6}}, "ground_state": {"method": "r²SCAN+U", "program": "dft", "energy_above_hull_meV_per_atom": 26, "magnetic_order": "ferromagnetic", "kind_of_order_is_decided_in_this_method": false}, "notes_on_the_results": {"notes": ["Perturbation theory here doesn't take r²SCAN+U with spin, so the crystal was relaxed again in PBEsol+U, with a U of 2.4 eV on V. These results are for that crystal, and the structure that is given is the one from which it began. The new cell is 2.5% smaller, and its gap on the k-mesh is 1.40 eV. Part of any difference from a crystal whose values are in another functional is then the functional's.", "The longitudinal e is largest in size along b, at −1.19 C/m². Of that, +0.03 comes from the electrons with the atoms held, and −1.22 from the atoms' shifts, to which the vibration at 274 cm⁻¹ (71% O and 25% V, by kinetic energy) gives −0.99.", "A plate's most nearly longitudinal thickness vibration has a coupling k² of up to 4.2%, with the plate's normal along b. Along it, the static permittivity with the cell held is 19.6, and the stiffness against stretching is 186 GPa. A shear thickness vibration's k² is too unsure to count as a result, since a small error in the forces would change it by more than a quarter.", "In a film that its substrate holds in the plane, the transverse coefficient e₃₁,f, which is the charge on its faces for a stretch in the plane, is up to 1.16 C/m² in size, with the film's normal along (x, y, z) = (−0.24, 0.51, 0.82). The harvesting figure e₃₁,f²/ε is up to 6.3 GPa, with the normal along (x, y, z) = (−0.24, 0.54, 0.81), where the film's relative permittivity is 24.0.", "In size, the largest longitudinal d is 7.5 pC/N, along b. The largest voltage coefficient g of a plate with electrodes on its faces, which is d over the free crystal's permittivity, both along its normal, is 41.1 mV m/N, along b. The largest shear coefficient of any cut is 18.4 pC/N in size, with the field along c, which is (x, y, z) = (−0.30, 0.00, 0.95), and the shear in a plane that contains the field. The hydrostatic coefficient, which is the polarisation that an equal pressure on all sides gives, is 5.4 pC/N in size. For a field along the polar axis, in whichever sense gives the larger result, the least of the three principal strain coefficients is −2.0 pC/N.", "Those oversensitive figures came out as follows: the shear k² 5.3%.", "The remaining notes are on the crystal's structure and ground state.", "The crystal's relaxation began in space group C2/m with 19 atoms in the primitive cell, and didn't keep that symmetry.", "The magnetic order is undecided, since the lowest states are too close to rank with confidence.", "The gap depends on the order: in r²SCAN+U and on the same k-points, another state, with opposed spins and no net moment, has a gap that is 0.06 eV wider."]}, "run_times": {"this_property": ["PBEsol+U single point, 4 runs (19 atoms, spin-polarised): from 22 s (3×3×3 k-mesh, light settings) to 76 s (36 k-points) on 4 vCPUs (Intel Xeon), summing to 2.9 min.", "PBEsol+U single point (19 atoms, 144 k-points, spin-polarised): 28 s on 16 vCPUs (AMD EPYC).", "PBEsol+U search for the lowest filling of the orbitals, 2 runs (19 atoms, 15 k-points, spin-polarised, light settings): 13 to 58 s each on 4 vCPUs (Intel Xeon).", "PBEsol+U relaxation (19 atoms, 36 k-points, spin-polarised, 9 steps): 3.0 min on 16 vCPUs (Intel Xeon).", "PBEsol+U single point with band energies, 3 runs (19 atoms, 144 k-points, spin-polarised): from 26 s (bands at 39 k-points) to 71 s (bands at 110 k-points) on 16 vCPUs (AMD EPYC), summing to 2.1 min.", "PBEsol+U DFPT Γ-point phonons, permittivity and Born charges with their ground state (19 atoms, 72 k-points, 288-point k-mesh for the field's response in a reduced basis, spin-polarised): 42 min on 16 vCPUs (AMD EPYC).", "PBEsol+U single point with Berry-phase polarisation, 9 runs (19 atoms, 180 k-points, spin-polarised): 86 s to 3.5 min each on 16 vCPUs (AMD EPYC), summing to 19 min.", "Together these used 18 vCPU-hours."]}}